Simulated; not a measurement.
{"formula": "BaMgF4", "space_group": "Cmc2_1", "property": "the elastic constants, and the bulk, shear and Young's moduli", "method": {"name": "small strains, starting from the crystal as relaxed in vdW-DF3-opt2", "program": "VASP 6.6.1", "run_in": "vdW-DF3-opt2", "as_run": ["VASP strained the relaxed crystal, in vdW-DF3-opt2."], "in_general": "The cell is strained slightly along each independent direction, its atoms are relaxed, and the elastic constants are read from the stresses, in the ground state's own method and magnetic order. The moduli are Hill's means for a dense polycrystal at 0 K. They say how a perfect crystal gives at first, and nothing of when it yields or breaks. Our DFT code, VASP or ABINIT gives the forces and stresses, and our own scripts fit the constants to them. Outside our DFT code they also relax the atoms, and they correct VASP's stress for its cutoff."}, "notes": ["VASP strained the relaxed crystal, in vdW-DF3-opt2."], "caution": "Some of these results are doubtful; see the notes after them.", "values": {"bulk_modulus_in_GPa": null, "shear_modulus_in_GPa": null, "Young's_modulus_in_GPa": null}, "structure": {"cell": {"a": 4.127, "b": 14.525, "c": 5.832}, "sites": [["Ba", "4a", 0, 0.1489, 0], ["Mg", "4a", 0, 0.4145, 0.0392], ["F", "4a", 0, 0.0788, 0.5492], ["F", "4a", 0, 0.3028, 0.2343], ["F", "4a", 0, 0.3343, 0.7716], ["F", "4a", 0, 0.4732, 0.3544]], "relaxed_in": "vdW-DF3-opt2", "starting_structure": "a measured one from the Crystallography Open Database"}, "notes_on_the_results": {"notes": ["Stiffness: no reliable result. Two cells with opposite strains lie on average 0.06 meV per atom lower than they would if their stress were linear in the strain, so the stresses give no reliable elastic constants. That happens where the atoms are about to shift off their places, and any strain of that kind tips them.", "A linear fit to the stresses all the same gives, in GPa, C₁₁ = 140, C₁₂ = 35.3, C₁₃ = 64.7, C₂₂ = 78.7, C₂₃ = 28.2, C₃₃ = 97.0, C₄₄ = 23.7, C₅₅ = 53.2, C₆₆ = 31.7 (atoms relaxed under strains of about 1%, x along a and y in the plane of a and b). Hill's mean of those gives a bulk modulus of 59.9 GPa and a shear modulus of 32.5 GPa. These numbers may be far off, and don't count as results."]}, "run_times": {"this_calculation": ["The learned potential PET-OMat, finite-difference Hessian to precondition DFT's relaxation, 7 runs (12 atoms): 11 to 13 s each on 4 vCPUs (AMD EPYC), summing to 85 s.", "VASP, vdW-DF3-opt2 relaxation in a fixed cell for the elastic constants, 7 runs (12 atoms, 135 k-points): from 2.4 min (2 steps) to 6.0 min (3 steps) on 16 vCPUs, summing to 33 min.", "Together these used 8.8 vCPU-hours."]}}